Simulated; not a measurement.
{"formula": "NaBiWO4(SeO4)", "space_group": "I-4", "property": "refractive index and optical absorption", "method": {"name": "r²SCAN by independent particles, moved to HSE06's gap, without excitons, local fields, phonons or spin–orbit coupling", "program": "dft", "known_error": "In our tests on 54 crystals with direct gaps over 1.2 eV, it missed the refractive index measured below the gap by 3% on average, while Abbe numbers were about a quarter too high, and absorption near the edge was often only half the measured."}, "notes": ["The onsets share the error of HSE06's gap. In our tests on 35 oxides of early transition metals to which it gave over 4 eV, HSE06's gap was always wider than the measured one, mostly an edge of absorption, by 1.0 eV on average.", "Coordinates of k are in the reciprocal axes of the conventional cell.", "The remaining notes are on the crystal's structure and ground state.", "With spin–orbit coupling a gap in r²SCAN is usually too narrow, so it needn't be nearer the real one than the gap without."], "caution": "Some of these results are doubtful; see the notes after them.", "structure": {"cell": {"a": 5.202, "c": 11.557}, "sites": [["Na", "2a", 0, 0, 0], ["Bi", "2c", 0, 0.5, 0.25], ["W", "2b", 0, 0, 0.5], ["Se", "2d", 0, 0.5, 0.75], ["O", "8g", 0.1345, 0.2542, 0.4154], ["O", "8g", 0.1457, 0.7211, 0.8293]], "relaxed_in": "r²SCAN", "starting_structure": "a calculated one from the Open Quantum Materials Database"}, "values": {"refractive_index_at_long_wavelengths": 2.04, "electronic_permittivity": 4.16, "refractive_index_at_589_nm": 2.09, "refractive_index_at_589_nm_by_polarisation": {"across c": 2.09, "along c": 2.08}, "birefringence_at_long_wavelengths": 0.009, "birefringence_at_589_nm": 0.011, "abbe_number": 29, "onset_of_direct_absorption_at_1_per_μm_eV": 5.14, "onset_above_band_gap_eV": 0.03, "onset_of_direct_absorption_at_10_per_μm_eV": 5.23, "direct_absorption_at_589_nm_per_μm": 0, "efficiency_of_an_ideal_solar_cell_0.5_μm_thick_by_direct_absorption_percent": 0.0}, "ground_state": {"method": "r²SCAN", "program": "dft", "energy_above_hull_meV_per_atom": 0, "magnetic_order": "none"}, "notes_on_the_results": {"notes": ["Every transition is moved up by 0.93 eV, which makes the least direct gap 5.14 eV, as in HSE06. The band gap in HSE06 is 5.11 eV, and without phonons nothing is absorbed between the two.", "The transition across r²SCAN's least direct gap, at the zone-boundary point k = (0.5, 0, 0.5), is allowed: its Kane energy 2|p|²/m is 1.09 eV, as a mean over polarisations (1.3 across c and 0.62 along c).", "Up to 12 eV, the mean ε₂, smoothed by 0.1 eV, has peaks of 6.1 at 6.3 eV, 4.9 at 7.7 eV and 4.6 at 9.1 eV.", "Spin–orbit coupling, which is left out, narrows the least direct gap by 0.78 eV, and may move the onsets by as much.", "The remaining notes are on the crystal's structure and ground state.", "Without spin–orbit coupling, a wide gap in r²SCAN of an oxide of Bi is typically within about 10% of the measured edge of absorption."]}, "run_times": {"this_property": ["HSE06 single point with band energies (12 atoms, 32 k-points, bands at 3 k-points): 19 s on 16 vCPUs (Intel Xeon).", "r²SCAN single point with independent-particle optics (12 atoms, 128 k-points, 91 bands, k·p interpolation between the k-points): 25 s on 4 vCPUs (AMD EPYC).", "r²SCAN single point with independent-particle optics (12 atoms, 128 k-points, 1 k-point for the optics, 26 empty bands): 13 s on 4 vCPUs (AMD EPYC).", "Together these used 7.6 vCPU-minutes."]}}